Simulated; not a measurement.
{"formula": "BaFeF5", "space_group": "C2/c", "property": "Bader charges", "method": {"name": "r²SCAN+U (U = 2.5 eV on Fe), with Bader's analysis of the density", "program": "our DFT code", "known_error": "In our tests on over 100 crystals, our DFT code's and VASP's mean charges of an element differed by 0.01 e in the median, and by about 0.3 e at most, in perchlorates, where our DFT code's match a calculation with all the electrons."}, "notes": ["A Bader charge is not an oxidation state: in a salt it's usually smaller, and in an alloy it also counts how the atoms share the space.", "Our own script averages the atoms' charges, and gives any maximum of the density on a bond between two like atoms of a non-metal or metalloid to those atoms.", "The remaining notes are on the crystal's structure and ground state.", "In our tests on five chlorides and bromides, the gap in r²SCAN with a U was up to 1.5 eV too narrow. We have tested no fluoride, whose gap may be several eV too narrow.", "r²SCAN+U can choose the wrong magnetic order, or give one to a crystal that really has none."], "structure": {"cell": {"a": 7.471, "b": 7.443, "c": 7.622, "beta": 93.32}, "sites": [["Ba", "4e", 0, 0.4575, 0.25], ["Fe", "4a", 0, 0, 0], ["F", "4e", 0, 0.0834, 0.25], ["F", "8f", 0.0573, 0.2423, 0.5641], ["F", "8f", 0.2514, 0.0515, 0.9976]], "relaxed_in": "r²SCAN+U (U = 2.5 eV on Fe)", "starting_structure": "a calculated one from the Alexandria database"}, "values": {"mean_charges_e": {"Ba": 1.77, "Fe": 2.14, "F": -0.78}, "mean_basin_volumes_Å3": {"Ba": 24.6, "Fe": 7.2, "F": 14.8}}, "ground_state": {"method": "r²SCAN+U", "program": "our DFT code", "energy_above_hull_meV_per_atom": 36, "magnetic_order": "antiferromagnetic"}, "notes_on_the_results": {"notes": ["The remaining notes are on the crystal's structure and ground state.", "The crystal lies 36 meV per atom above another structure of this formula, a measured one (COD 1000122) in space group P2_1/c."]}, "run_times": {"this_property": ["Our DFT code, r²SCAN+U single point with Bader charges (28 atoms, 96 k-points, spin-polarised): 55 s on 16 vCPUs (AMD EPYC)."]}}